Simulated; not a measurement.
{"material": "amorphous Ge₃₃S₃₇Se₃₀", "family": "infrared chalcogenide glasses", "design": {"base": "S", "second": "Se", "second_percent": 30, "third": "Ge", "third_percent": 33, "fourth": null, "fourth_percent": 0}, "nominal_atomic_percent": {"Ge": 33.0, "S": 37.0, "Se": 30.0}, "method": "One cell of this glass, which learned potentials quenched from the melt and DFT then relaxed. One cell's values scatter about the glass's. The melts were cooled under a load, which was chosen to bring six trial glasses near their measured densities. So fast a quench leaves more disorder than a real glass has, and the composition may really crystallise or unmix. VASP then calculated the cells in r²SCAN+rVV10 at one k-point, without spin. A cell counts as relaxed if no force is over 0.15 eV/Å. A learned potential proposes how the ions follow a strain or a field, and directions in which it slides are pinned. That can leave one cell's modulus a fifth too high. The moduli are Voigt's averages, an upper bound. Neighbours are counted within 0.4 Å of the sum of their covalent radii but not across four-membered rings, and their means are over the atoms. The mean bond length averages each kind of bond's median. The formation energy is from the elements' crystals and molecules, whose runs had their own cutoff and k-meshes, with no correction. The electrons' responses are plain r²SCAN's. The spectrum is of independent electrons on a finer mesh, with the empty bands raised by HSE06's shift. Tauc's line is fitted where α is 100,000 to 400,000 per cm. The index is at 1550 nm, from that spectrum alone. The index leaves out the defects' absorption, below the Tauc gap or under 0.25 eV in r²SCAN. A nearly gapless cell's index can be a fifth from the others'.", "check_against_measurements": {"summary": "Against measurements on chalcogenide films and glasses, this method's mean error, and its root-mean-square error in a change, were: density 3% low and 4% (32 cases, and 1 with no value); Young's modulus 14% low and 20% (32 cases); index 7% high and 11% (18 cases); dielectric constant κ 4% high and 24% (8 cases, and 2 with no value); Tauc gap 22% low and 29% (27 cases). Over amorphous materials of all sorts, they were 1% high and 2% for 50 bond lengths, and 1% high and 13% for 53 coordination numbers. Between like materials the Tauc gap did no better than predicting no change. There were too few cases to judge dielectric constant κ. No formation energy or thermal conductivity was compared.", "properties": {"density": {"bar": "met", "least_change_taken_as_resolved": "10%"}, "Young's modulus": {"bar": "missed, with an error in a change of 20%, against a bar of 13% and 44% for predicting no change", "least_change_taken_as_resolved": "22%"}, "refractive index": {"bar": "missed, with an error in a change of 11%, against a bar of 3.5% and 22% for predicting no change", "least_change_taken_as_resolved": "13%"}, "mean bond length": {"bar": "missed, with an error in a change of 2.7% among films, against a bar of 2% and 22% for predicting no change", "least_change_taken_as_resolved": "4%"}, "mean coordination number": {"bar": "missed, with an error in a change of 13% (15% among films), against a bar of 10% and 69% for predicting no change", "least_change_taken_as_resolved": "17%"}}, "failed": {"Tauc gap, between like materials": "an error in a change of 29%, against a bar of 9% and 24% for predicting no change"}}, "atoms_in_the_cell": {"Ge": 33, "S": 37, "Se": 30}, "density_g_per_cm3": 3.247, "youngs_modulus_gpa": 13.768, "mean_coordination": 2.66, "mean_bond_length_angstrom": 2.297, "formation_energy_ev_per_atom": -0.249, "bulk_modulus_gpa": 9.402, "shear_modulus_gpa": 5.481, "failures": [], "structure_from_the_learned_potential": {"cubic_cell_side_angstrom": 14.385, "positions_angstrom": {"Ge": [[8.88, 9.353, 12.229], [3.212, 6.27, 9.606], [1.511, 12.334, 0.415], [7.636, 6.316, 8.86], [4.453, 14.346, 0.074], [5.984, 7.337, 12.046], [5.958, 14.032, 3.19], [12.363, 14.201, 4.656], [5.766, 13.518, 8.895], [4.879, 4.671, 7.668], [10.257, 8.845, 0.506], [0.41, 6.474, 11.694], [9.472, 0.896, 14.185], [12.224, 4.441, 1.249], [4.99, 1.333, 6.366], [3.675, 12.468, 7.233], [6.921, 0.302, 11.979], [0.346, 11.58, 11.471], [11.929, 11.356, 6.935], [12.362, 13.494, 1.145], [10.512, 5.044, 6.831], [13.965, 5.633, 3.324], [13.196, 8.705, 12.914], [9.283, 8.939, 8.325], [12.274, 2.629, 7.388], [3.057, 5.616, 2.577], [5.07, 7.458, 1.318], [10.581, 6.746, 3.277], [4.405, 11.256, 1.766], [13.267, 14.016, 9.16], [1.066, 4.068, 0.07], [0.722, 11.166, 8.058], [9.499, 13.79, 2.929]], "S": [[5.021, 12.214, 14.229], [9.464, 8.568, 2.617], [2.263, 10.697, 1.756], [14.103, 13.714, 11.2], [4.788, 0.886, 12.437], [7.129, 4.605, 7.562], [13.134, 0.534, 2.665], [13.774, 11.849, 0.732], [1.64, 4.737, 12.419], [5.61, 1.139, 1.567], [9.478, 1.412, 1.957], [7.34, 5.851, 11.013], [12.902, 3.684, 3.233], [14.126, 5.816, 0.951], [0.453, 13.356, 7.744], [2.135, 11.706, 12.766], [7.201, 13.036, 10.487], [2.374, 10.768, 6.598], [8.779, 2.82, 13.256], [12.648, 7.297, 3.985], [7.919, 13.755, 13.715], [9.498, 7.473, 13.277], [1.518, 10.443, 9.969], [12.235, 3.303, 13.773], [9.939, 6.467, 8.611], [13.327, 9.854, 7.772], [3.671, 13.016, 9.405], [0.99, 8.333, 12.794], [4.241, 12.661, 3.514], [12.723, 4.844, 7.006], [5.957, 1.317, 8.39], [6.136, 6.354, 14.059], [12.983, 1.875, 9.376], [10.329, 5.501, 1.406], [12.753, 10.679, 11.973], [10.841, 12.224, 2.123], [10.037, 2.907, 7.304]], "Se": [[9.215, 5.793, 4.98], [2.188, 0.178, 0.841], [9.971, 10.058, 6.366], [12.579, 8.725, 0.815], [12.449, 6.675, 11.893], [1.589, 5.806, 4.481], [5.309, 5.927, 3.162], [2.841, 3.513, 1.489], [10.061, 0.002, 5.142], [6.594, 9.591, 11.816], [7.618, 12.434, 2.768], [11.206, 13.061, 8.452], [3.782, 7.781, 11.323], [13.053, 11.955, 4.942], [6.009, 12.089, 7.012], [4.061, 6.877, 7.46], [4.083, 3.471, 5.838], [4.058, 4.068, 9.797], [6.049, 9.529, 1.927], [10.214, 9.842, 10.255], [2.718, 7.404, 1.088], [6.99, 8.428, 8.042], [14.094, 2.128, 14.165], [9.554, 10.87, 13.912], [13.619, 1.497, 5.807], [6.824, 1.0, 4.913], [3.07, 0.04, 5.997], [8.324, 2.072, 11.225], [11.548, 14.328, 13.462], [0.879, 6.475, 9.388]]}}, "structure_relaxed_by_dft": {"cubic_cell_side_angstrom": 14.493, "positions_angstrom": {"Ge": [[8.769, 9.753, 12.408], [3.3, 6.32, 9.794], [1.466, 12.337, 0.406], [7.766, 6.884, 9.139], [4.419, 14.355, 0.194], [5.95, 7.529, 12.289], [6.028, 14.106, 3.291], [12.545, 14.23, 4.669], [5.793, 13.846, 8.984], [5.24, 4.926, 7.878], [10.241, 8.824, 0.434], [0.361, 6.436, 11.729], [9.503, 0.786, 14.325], [12.277, 4.282, 0.908], [5.185, 1.548, 6.416], [3.699, 12.848, 7.263], [6.851, 0.351, 12.175], [0.419, 11.552, 11.527], [12.088, 11.524, 7.11], [12.41, 13.422, 1.149], [10.653, 4.914, 6.93], [13.907, 5.371, 3.187], [13.199, 8.687, 12.866], [9.236, 9.512, 8.764], [12.604, 2.555, 7.34], [2.956, 5.53, 2.528], [4.973, 7.513, 1.43], [10.506, 6.347, 3.007], [4.292, 11.339, 1.992], [13.595, 14.184, 9.262], [1.047, 3.96, 14.447], [0.849, 11.296, 8.108], [9.623, 13.749, 3.016]], "S": [[5.003, 12.213, 0.053], [9.403, 8.253, 2.445], [2.129, 10.838, 1.949], [14.353, 13.723, 11.318], [4.69, 0.8, 12.666], [7.48, 5.098, 7.805], [13.341, 0.292, 2.614], [13.798, 11.928, 0.267], [1.483, 4.596, 12.36], [5.593, 1.074, 1.648], [9.6, 1.255, 2.0], [7.115, 6.039, 11.121], [12.835, 3.441, 2.902], [14.224, 5.669, 0.826], [0.576, 13.468, 7.764], [2.173, 11.579, 12.93], [7.138, 13.26, 10.619], [2.519, 11.055, 6.611], [8.863, 2.769, 13.473], [12.585, 7.062, 3.685], [7.874, 13.819, 13.852], [9.579, 7.753, 13.048], [1.737, 10.588, 9.998], [12.48, 3.122, 13.546], [9.933, 7.424, 9.247], [13.529, 10.014, 7.914], [3.646, 13.466, 9.419], [0.891, 8.283, 12.879], [4.256, 12.803, 3.699], [13.053, 4.661, 6.879], [6.166, 1.51, 8.439], [6.246, 6.595, 14.321], [13.542, 1.91, 9.331], [10.463, 5.458, 0.881], [12.887, 10.585, 11.716], [10.986, 12.144, 2.268], [10.421, 2.565, 7.381]], "Se": [[9.488, 4.946, 4.468], [2.139, 0.068, 0.892], [10.023, 10.417, 6.699], [12.582, 8.737, 0.656], [12.503, 6.627, 11.869], [1.427, 5.437, 4.383], [5.191, 5.889, 3.196], [2.902, 3.48, 1.303], [10.24, 0.014, 5.155], [6.435, 9.809, 12.074], [7.668, 12.477, 2.841], [11.492, 13.327, 8.554], [3.695, 7.772, 11.618], [13.162, 11.975, 5.055], [6.04, 12.424, 7.102], [4.227, 7.063, 7.729], [4.552, 3.779, 5.931], [4.19, 4.119, 9.848], [5.824, 9.555, 2.326], [9.785, 10.902, 10.586], [2.629, 7.367, 1.074], [6.946, 8.956, 8.352], [14.269, 1.958, 14.153], [9.424, 10.962, 14.319], [13.874, 1.397, 5.665], [6.951, 1.052, 4.91], [3.171, 0.383, 6.074], [8.236, 2.147, 11.457], [11.52, 14.24, 13.593], [0.97, 6.479, 9.454]]}}, "run_times": ["melt and quench on a learned NEP in LAMMPS, and an anneal on PET-MAD-S 1.6, 6 runs (100 atoms): 720 to 1,235 s each on 4 vCPUs (AMD EPYC, Intel Xeon).", "r²SCAN+rVV10 relaxation in VASP, 6 runs (100 atoms): 229 to 3,378 s each on 16 vCPUs (AMD EPYC, Intel Xeon).", "r²SCAN response to a field in VASP, 4 runs (100 atoms): 1,514 to 2,104 s each on 16 vCPUs (AMD EPYC).", "r²SCAN+rVV10 force constants in VASP, 4 runs (100 atoms): 497 to 1,105 s each on 16 vCPUs (AMD EPYC, Intel Xeon).", "r²SCAN+rVV10 elastic constants in VASP, 6 runs (100 atoms): 899 to 1,704 s each on 16 vCPUs (AMD EPYC).", "HSE06 levels in VASP, 4 runs (100 atoms): 143 to 253 s each on 16 vCPUs (AMD EPYC, Intel Xeon).", "r²SCAN optical spectrum in VASP, 4 runs (100 atoms): 354 to 770 s each on 16 vCPUs (AMD EPYC, Intel Xeon)."]}